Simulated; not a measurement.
{"formula": "YNiF6", "space_group": "P-1", "property": "orbital make-up of the electronic states", "method": {"name": "r²SCAN+U (U = 2.4 eV on Ni), with Löwdin's projections of the states", "program": "our DFT code", "known_error": "In our tests on eleven compounds of Cr to Ni, VASP's U, which acts on other orbitals than our DFT code's, gave the d states 1 to 9 points more of the valence edge, in one made the lowest empty state another band's, and moved the d states' centre up by up to 0.4 eV and the anion's p down by up to 0.6 in the five where those were compared, while another choice of orbitals often changes a share by 10 to 60% of itself."}, "notes": ["Our DFT code projects the states on free atoms' orbitals, made orthogonal by Löwdin's method, and our own script averages over energy, so counts and shares are approximate.", "A shell's centre is the mean energy of the middle 80% of its filled states, over all its element's atoms, and its marks are the means around their 10% and 90% points. Its count includes its share of the bonds, so a formally empty shell has one too.", "What a shell has below the lowest energy that is counted, as in the 2s bands of N, O and F, is left out, so its count can be short.", "Energies are from the valence-band top, and states are counted down to −12 eV. A shell may have gaps between its marks, so its centre is a mean and needn't be a level. Weight in a distant band can pull a mark far out, and the centre too.", "The U lowers the filled states of the shell that it acts on and raises the empty ones, so these figures depend on its size.", "The shares of the highest filled and the lowest empty state are means over any states that are degenerate with them. Those within 0.3 eV can differ, since a flatter band nearby can outweigh that state.", "The rest of the states lies in shells that aren't named, such as most elements' outer s, or in no orbital, as between the atoms. Most metals' empty p shells aren't projected on, so their neighbours' counts and shares take in part of that weight.", "The d shell of Y is wide enough to take in part of the neighbours' states, so its weight in the filled states can be too high.", "The remaining notes are on the crystal's structure and ground state.", "In our tests on five chlorides and bromides, the gap in r²SCAN with a U was up to 1.5 eV too narrow. We have tested no fluoride, whose gap may be several eV too narrow.", "r²SCAN+U can choose the wrong magnetic order, or give one to a crystal that really has none.", "With a U, an order of the d orbitals can distort a crystal far more than it really does."], "caution": "The crystal's structure or ground state is in some doubt; see the notes after the results.", "structure": {"cell": {"a": 5.025, "b": 5.156, "c": 5.437, "alpha": 64.11, "beta": 65.35, "gamma": 62.34}, "sites": [["Y", "1a", 0, 0, 0], ["Ni", "1h", 0.5, 0.5, 0.5], ["F", "2i", 0.1335, 0.7272, 0.7323], ["F", "2i", 0.2779, 0.58, 0.2751], ["F", "2i", 0.4046, 0.1395, 0.7367]], "relaxed_in": "r²SCAN+U (U = 2.4 eV on Ni)", "starting_structure": "a calculated one from the Alexandria database"}, "values": {"filled_shells": {"Y 4d": {"electrons_per_atom": 0.9, "centre_eV": -3.04, "lower_mark_eV": -5.0, "upper_mark_eV": -1.5}, "Ni 3d": {"electrons_per_atom": 7.8, "centre_eV": -3.25, "lower_mark_eV": -5.3, "upper_mark_eV": -0.9}, "F 2p": {"electrons_per_atom": 5.6, "centre_eV": -2.55, "lower_mark_eV": -4.7, "upper_mark_eV": -1.2}}, "shares_within_0.3_eV_of_the_valence_band_top_percent": {"F 2p": 62, "Ni 3d": 34, "Y 4d": 1, "the rest": 2}, "shares_within_0.3_eV_of_the_conduction_band_bottom_percent": {"Ni 3d": 56, "F 2p": 40, "Y 4d": 2, "the rest": 3}, "shares_of_the_highest_filled_state_percent": {"F 2p": 65, "Ni 3d": 33, "the rest": 2}, "shares_of_the_lowest_empty_state_percent": {"Ni 3d": 57, "F 2p": 35, "Y 4d": 4, "the rest": 3}, "other_spins_edge_below_the_valence_band_top_eV": 0.79, "other_spins_edge_above_the_conduction_band_bottom_eV": 1.45, "top_and_bottom_have_opposite_spins": false}, "ground_state": {"method": "r²SCAN+U", "program": "our DFT code", "energy_above_hull_meV_per_atom": 74, "magnetic_order": "ferromagnetic", "kind_of_order_is_decided_in_this_method": false}, "notes_on_the_results": {"notes": ["The remaining notes are on the crystal's structure and ground state.", "The crystal's relaxation began in space group Fm-3m with 8 atoms in the primitive cell, and didn't keep that symmetry.", "The magnetic order is undecided, since the lowest states are too close to rank with confidence.", "The gap depends on the order: in r²SCAN+U and on the same k-points, another state, with opposed spins and no net moment, has a gap that is 0.24 eV wider.", "The electrons with a U may settle in several states, and this is the lowest that a search found in this cell."]}, "run_times": {"this_property": ["Our DFT code, r²SCAN+U single point with density of states (16 atoms, 108 k-points, 1,008-point k-mesh for the density of states, spin-polarised): 1.9 min on 16 vCPUs (AMD EPYC)."]}}